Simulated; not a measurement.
{"formula": "La3Mn4Si4", "space_group": "I-43m", "property": "altermagnetism and spin splitting", "method": {"name": "r²SCAN", "program": "dft", "known_error": "Its classing of a given order agreed with a second analysis for all 137 antiferromagnets in our tests, so it is as sure as the calculated order and structure."}, "notes": ["The remaining notes are on the crystal's structure and ground state.", "r²SCAN can give a metal moments that are too large, or that the real one lacks, and can choose the wrong order.", "r²SCAN's large moments on Mn made several metals' volumes over 5% too large in our tests."], "structure": {"cell": {"a": 7.678}, "sites": [["La", "6b", 0, 0.5, 0.5], ["Mn", "8c", 0.1266, 0.1266, 0.1266], ["Si", "8c", 0.3089, 0.3089, 0.3089]], "relaxed_in": "r²SCAN", "starting_structure": "a calculated one from the Alexandria database"}, "values": {"is_altermagnet": false, "largest_spin_moment_within_a_sphere_μB": 3.35, "best_other_order_less_best_altermagnet_meV_per_magnetic_atom": -42}, "ground_state": {"method": "r²SCAN", "program": "dft", "energy_above_hull_meV_per_atom": 93, "magnetic_order": "antiferromagnetic"}, "notes_on_the_results": {"notes": ["In the calculated order, spins are parallel out to 2.75 Å, and opposed in all of the Mn–Mn pairs at 4.68 Å and in none at 6.05 Å. The real crystal's pattern can be another.", "It isn't an altermagnet, since a translation takes one spin's atoms to the other's, which makes the two spins' bands the same at every k-point. Of the orders that were searched, the best altermagnet lies 42 meV per Mn higher. That compares the best order of each sort on the structure and k-points of the search's rougher runs, and so leaves out what each gains by relaxing.", "The remaining notes are on the crystal's structure and ground state.", "Another structure of this formula, one built by analogy in space group Immm, lies 46 meV per atom below the crystal."]}}